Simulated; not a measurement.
{"formula": "La2AgP2O", "space_group": "C2/m", "property": "point defect", "of": {"defect": "Ag vacancy"}, "method": {"name": "DD-RSH-CAM supercell at one k-point, with the atoms held where r²SCAN left them after a search in PBEsol, and corrected for its size", "program": "VASP 6.6.1, with our DFT code for the band gap and the permittivities, and pydefect 0.10.1 for the correction"}, "notes": ["The remaining notes are on the crystal's structure and ground state.", "r²SCAN puts Cu's and Ag's filled d levels too high, so such a compound's gap is typically 0.6 to 1.1 eV too narrow, and can close."], "caution": "Some of these results are doubtful; see the notes after them.", "structure": {"cell": {"a": 15.312, "b": 4.34, "c": 10.157, "beta": 131.01}, "sites": [["La", "4i", 0.1339, 0, 0.3119], ["La", "4i", 0.1726, 0, 0.7307], ["Ag", "4i", 0.4109, 0, 0.1223], ["P", "4i", 0.1517, 0, 0.0312], ["P", "4i", 0.454, 0, 0.55], ["O", "4i", 0.278, 0, 0.6286]], "relaxed_in": "r²SCAN", "starting_structure": "a calculated one, made by putting other elements into a structure from the Materials Project or the Crystallography Open Database and relaxing it with the learned potential PET-OMat"}, "values": {"host_band_gap_eV": 0.51, "stable_charges": [0, -1], "transition_levels": [{"charges": "0/-1", "above_valence_band_eV": 0.01, "below_conduction_band_eV": 0.5, "kind": "shallow acceptor"}]}, "ground_state": {"method": "r²SCAN", "program": "our DFT code", "energy_above_hull_meV_per_atom": 6, "magnetic_order": "none"}, "notes_on_the_results": {"notes": ["Those differ slightly, which adds to the error of any difference between the runs, and can by itself fail a check.", "Charges from +3 to −1 were calculated, in a supercell of 48 atoms whose images lie 10.0 Å apart. There, at one mean-value k-point, away from Γ, VASP relaxed eleven defect structures with PBEsol, and then, with r²SCAN, the best at each charge that the defect held. A relaxation stops, often at its first step in the second functional, once it is predicted to gain under 4 meV more in the first or 8 meV in the second, and that gain is counted. One that runs out of steps may have up to 50 meV left. The size correction (after Kumagai and Oba) uses a static permittivity of 23 to 30 by axis, from our DFT code's perturbation theory with r²SCAN. That functional gives this crystal a direct gap of only 0.41 eV, so the permittivity is a rough one, from a coarse k-mesh that avoids the points of high symmetry.", "VASP then ran DD-RSH-CAM on two of the defect's structures and on the perfect cell, with the atoms held. Those are the states that were stable in r²SCAN or might become so, and the hybrid hasn't tested any other charge. The valence-band top is the perfect cell's highest level, moved by r²SCAN's step from its k-point to the true top, and the gap of 0.5 eV is DD-RSH-CAM's by our DFT code. DD-RSH-CAM's share of exact exchange falls from 100% at short range to 9% at long range, which is the inverse of the crystal's electronic permittivity, and is half way between at 0.4 Å.", "As the Fermi level rises through the gap, the defect's charge goes from 0 to −1. (0/−1) is shallow: no deeper state of its hole was found, and a hydrogen-like model with a calculated band mass of 0.6 free-electron masses binds it by roughly 0.013 eV. No positive state was found to be stable in the gap.", "Counting from the valence-band top, the study from r²SCAN's energies, in HSE06's gap of 0.6 eV, has (0/−1) shallow, about 0.013 eV from the valence-band top by a hydrogen-like model.", "At a charge of −1, its 3 nearest P (at first 2.47 to 2.51 Å away) move about 0.05 Å inwards.", "In DD-RSH-CAM some of the charge is in a band at a charge of 0, so that state is left out.", "Much of the conduction-band bottom lies on La, whose 4f levels r²SCAN misplaces, so the defect's levels are less sure than usual.", "These further numbers aren't settled. A state at a charge of 0 isn't counted, since some of the charge is in a band. If it is counted, then by DD-RSH-CAM's own states, at 0 and −1, (0/−1) lies 0.22 eV inside the valence band. The energy of so spread a hole depends on the cell. At its one k-point, the perfect crystal's highest filled level lies 0.50 eV below the valence-band top, and the hole gains up to 0.16 eV by exchange with itself.", "A shallow level's depth isn't the hybrid's own, since the model takes its mass and permittivity from the study in r²SCAN. In our tests on nine oxides of Zn, Cd or main-group metals, DD-RSH-CAM's gap was always wider than the measured one, by 0.7 eV on average. So this gap may be too wide, and levels may lie nearer one edge or both than is given."], "on_the_method": {"known_error": "This sort of defect wasn't checked systematically, but donors' levels deeper than 0.1 eV were 0.4 eV from measured ones on average, and anion vacancies' 0.2 eV."}}, "run_times": {"this_property": ["Our DFT code, r²SCAN DFPT permittivity and Born charges with their ground state (12 atoms, 160 k-points, further k-points of its own for the field's response): 98 s on 16 vCPUs (AMD EPYC).", "Our DFT code, RPA@r²SCAN dielectric matrix at one q-point with its ground state (12 atoms, 3 k-points, 1,062 empty bands, 150 eV screening cutoff): 32 s on 16 vCPUs (Intel Xeon).", "Our DFT code, DD-RSH-CAM single point, 2 runs (12 atoms, 72 k-points): 2.4 to 5.3 min each on 16 vCPUs (Intel Xeon).", "Our DFT code, DD-RSH-CAM's screened stand-in single point with band energies (12 atoms, 72 k-points, bands at 3 k-points): 4.5 min on 16 vCPUs (Intel Xeon).", "Our DFT code, r²SCAN single point (12 atoms, 40 k-points): 7 s on 4 vCPUs (Intel Xeon).", "Our DFT code, HSE06 single point with band energies (12 atoms, 72 k-points, bands at 3 k-points): 4.6 min on 16 vCPUs (Intel Xeon).", "Our DFT code, HSE06 single point (12 atoms, 72 k-points): 2.4 min on 16 vCPUs (Intel Xeon).", "Our DFT code, r²SCAN single point with band energies (12 atoms, 81 k-points, bands at 4 k-points): 13 s on 4 vCPUs (Intel Xeon).", "Our DFT code, r²SCAN DFPT permittivity and Born charges with their ground state (12 atoms, 45 k-points): 2.1 min on 16 vCPUs (Intel Xeon).", "Our DFT code, r²SCAN DFPT Γ-point phonons with their ground state (12 atoms, 45 k-points): 9.3 min on 16 vCPUs (Intel Xeon).", "pydefect, finite-size charge corrections, 11 runs: 2 to 3 s each on 4 vCPUs, summing to 29 s.", "Its runs, timed or not, include those on the perfect crystal, and the semilocal search for the defect's structures."]}}